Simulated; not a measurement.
{"material": "amorphous Al₆₁P₂₅Si₁₄ oxide", "nominal_atomic_percent": {"Al": 21.63, "O": 64.54, "P": 8.87, "Si": 4.96}, "how_its_cells_were_made": "The learned potential PET-MAD-S 1.6 cooled 6 melts of about 101 atoms (starting temperature 3400 to 4200 K) at 74 to 92 K/ps, with its pressure corrected to DFT's, to 45% of their starting temperature, and then to 300 K in a few ps. VASP, in r²SCAN+rVV10 without spin, then relaxed each glass's atoms and volume at 0 K. Springs kept the hot anions from pairing. So fast a quench leaves more disorder than a real glass has, and the composition may really crystallise or unmix.", "cell": "Number 5 of 6. One cell's values scatter about the glass's.", "atoms_in_the_cell": {"Al": 21, "O": 64, "P": 9, "Si": 5}, "structure": {"method": "A learned potential's quench, last relaxed in r²SCAN+rVV10 by our DFT code.", "cubic_cell_side_angstrom": 10.443, "positions_angstrom": {"Al": [[3.85, 2.46, 9.62], [10.3, 0.47, 6.21], [7.69, 4.11, 6.19], [2.19, 5.27, 6.47], [5.64, 0.75, 7.69], [6.15, 1.95, 4.41], [0.46, 1.46, 9.42], [5.24, 8.6, 2.86], [7.77, 8.98, 6.7], [2.75, 9.45, 4.76], [7.69, 7.35, 3.84], [8.95, 2.23, 4.08], [5.39, 8.41, 5.86], [0.19, 8.83, 3.97], [4.56, 2.99, 6.55], [1.74, 1.83, 4.39], [0.94, 9.05, 10.29], [8.42, 0.15, 10.01], [2.26, 7.51, 1.97], [6.83, 5.37, 10.04], [0.02, 6.34, 0.17]], "O": [[4.32, 4.69, 2.8], [2.35, 3.34, 3.66], [2.94, 0.62, 4.3], [1.36, 5.44, 9.75], [8.01, 8.89, 9.67], [0.94, 6.45, 6.09], [0.83, 9.74, 5.33], [3.04, 1.6, 1.85], [7.07, 8.86, 2.79], [6.01, 4.39, 6.58], [2.21, 2.2, 8.91], [1.86, 8.33, 3.51], [9.53, 9.62, 2.92], [10.17, 10.32, 9.84], [4.85, 1.53, 0.33], [0.94, 2.06, 0.58], [0.12, 5.29, 3.82], [3.29, 3.88, 0.11], [3.06, 5.32, 4.89], [4.64, 3.34, 4.75], [6.03, 6.74, 3.5], [10.0, 5.11, 1.31], [3.76, 8.01, 8.53], [2.28, 5.71, 1.56], [8.31, 5.86, 2.96], [5.38, 1.77, 2.8], [3.71, 4.78, 7.36], [5.4, 8.09, 0.02], [8.23, 3.11, 7.54], [7.22, 3.63, 9.79], [7.54, 3.04, 4.83], [0.61, 7.72, 1.14], [7.18, 1.17, 8.86], [3.79, 6.13, 10.03], [8.81, 10.29, 6.69], [4.89, 2.43, 8.23], [6.12, 9.53, 7.12], [5.62, 1.52, 6.06], [2.77, 2.31, 6.26], [4.12, 7.28, 2.22], [6.05, 5.52, 1.11], [8.41, 6.36, 9.91], [1.8, 9.53, 8.67], [10.25, 7.68, 9.29], [9.2, 3.44, 2.85], [9.19, 2.13, 9.63], [4.09, 0.06, 8.43], [1.12, 4.05, 7.15], [8.84, 5.35, 5.84], [3.18, 9.15, 6.52], [7.11, 8.14, 5.31], [4.92, 6.87, 6.43], [9.52, 7.53, 4.54], [4.52, 8.91, 4.44], [8.35, 7.56, 7.62], [10.38, 1.89, 5.09], [0.48, 1.44, 7.57], [5.96, 5.88, 8.66], [1.62, 10.16, 1.13], [7.88, 0.4, 1.17], [2.8, 8.24, 0.31], [7.75, 0.9, 3.74], [0.8, 1.33, 2.91], [4.61, 10.01, 1.91]], "P": [[1.53, 1.14, 1.61], [4.53, 1.07, 1.76], [3.55, 4.17, 4.03], [3.16, 9.39, 8.02], [8.7, 7.68, 9.08], [4.06, 7.69, 10.05], [2.61, 5.22, 0.16], [9.49, 4.92, 2.72], [7.91, 2.6, 8.93]], "Si": [[8.07, 10.17, 2.6], [5.19, 6.0, 2.35], [10.09, 6.13, 5.22], [1.68, 2.58, 7.4], [5.17, 5.59, 7.31]]}}, "density": {"method": "The volume that VASP's r²SCAN+rVV10 gave after the learned potential's quench.", "known_error": "It was 4% from the measured density (root mean square) in 45 oxide glasses and dense films.", "g_per_cm3": 2.93}, "thermal_conductivity": {"method": "Calculated by the harmonic theory of Allen and Feldman, in r²SCAN+rVV10 without spin, by our plane-wave PAW DFT code. That relaxed the cell's atoms again at its volume, to 0.003 eV/Å, and found its force constants by perturbation theory, at 500 eV and Γ. They were interpolated to 4×4×4 wavevectors, with the long-ranged forces of the Born charges. A mode's diffusivity sums its couplings to the others by the heat flux, and we gave that sum's delta function a Gaussian's standard deviation of 1.5 meV, which is four spacings of the lower half of the modes. The modes have Bose–Einstein statistics, and the structure is frozen at every temperature. Anharmonicity, the long free paths of sound waves, any electrons' heat and a film's interfaces are left out.", "known_error": "It usually reads low, and it failed its check on films. For about 55 bulk oxide glasses at room temperature, it gave a median 0.8 of the measured value, and 0.65 to 1.1 for eight in ten. About a quarter of those were measured as diffusivities, which we multiplied by our own heat capacities. For 19 oxide and nitride films the median was 0.8 too, but that range was 0.5 to 1.6, and it predicted the changes between one laboratory's films no better than assuming none. In–Zn and In–Ga–Zn oxides read 0.45 to 0.75, and no oxide of Hf or Zr could be checked. Other temperatures are nearly unchecked, and the cold values can be much lower still, as Si₃N₄'s was at 100 K.", "at_300_k_w_per_m_k": 1.11, "along_x_y_and_z_at_300_k_w_per_m_k": [1.1, 1.09, 1.14], "by_temperature_w_per_m_k": {"100 K": 0.488, "150 K": 0.722, "200 K": 0.893, "250 K": 1.02, "300 K": 1.11, "400 K": 1.23, "500 K": 1.3, "600 K": 1.35}}, "dielectric_response": {"method": "Perturbation theory in r²SCAN+rVV10 by our DFT code, on a shifted 2×2×2 mesh, with the ions' part from the harmonic modes at Γ. One soft mode can dominate that part in a cell.", "known_error": "These weren't themselves checked against measurements. In 356 oxide cells both constants were a median 2% above those of a method in VASP, whose static constant erred by about 25% against measured oxides. That one was 1.6 to 1.8 times too high for five of nine films with much La or Zr, and only 0.4 to 0.6 of the four highest measured constants, those of Nb₂O₅, SrTa₂O₆, LaLuO₃ and a bismuth borate.", "electronic_dielectric_constant": 2.59, "static_dielectric_constant": 6.96, "mean_born_charges_e": {"Al": 2.87, "O": -1.68, "P": 3.54, "Si": 3.12}}, "run_times": ["r²SCAN+rVV10 relaxation, perturbation theory with a field and Allen–Feldman sums in our DFT code (99 atoms): 355 s on 16 vCPUs (AMD EPYC)."]}